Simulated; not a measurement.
{"step": "cyclo[CH2CH2CH2CH2CH2CH2CH2CH]* → cyclo[CH2CH2CH2CH2CH2CH2CHCH]* + H*", "face": "Pt(111)", "about": "Part of a network of reactions for the thermal atomic layer deposition of Pt on itself. The slab was cut from the crystal at rev-vdW-DF2's lattice (a = 3.954 Å), and is 6.8 Å thick, with its lowest 50% of atoms held. In rev-vdW-DF2's tests of this slab with Cl, CO and an adatom, a finer k-mesh than the energies' moved an energy of adsorption by up to 0.02 eV (1.5%), a wider cell (where the site was the same) by 0.03 eV (1.7%), and more held layers by 0.04 eV (2.7%), where the percentages are of those energies' mean size.", "method": "Plane-wave PAW DFT in our DFT code. rev-vdW-DF2 made the structures and vibrations, from starts that learned potentials proposed, and r²SCAN+rVV10, optB88-vdW and RPBE are single points on those structures. optB88-vdW is close kin to rev-vdW-DF2, so their agreement shows little, and RPBE has no dispersion, so it binds large fragments too weakly. A star marks what is adsorbed. Each fragment is alone in its cell on a clean face, where a film that grows is crowded and rough. Energies are electronic, with no zero-point energy unless they say so. The slab is Pt76, with its lowest 38 atoms held, in a cell of 1.29 nm² by 27.5 Å, with a dipole correction. Its k-mesh is 2×2 shifted for structures and 3×3 shifted for energies, which are extrapolated from a Gaussian smearing of 0.2 eV. Each energy had a search for lower electronic states. rev-vdW-DF2's also tested for a magnet, and the other methods have spin only where it found one. Wavenumbers are with the slab held still, so by the reduced mass the stretch of a bond to one of its atoms is too low, by up to about half where that atom is much the lighter. Reactants and products are each at their lowest found, and apart, from runs that aren't among those timed here. Atoms count as bonded within 1.22 times the sum of their covalent radii plus 0.1 Å, and hollows of different stacking aren't told apart.", "search": "The learned potential PET-MAD began 18 scans and 40 guesses with the bonds half made, and refined the lowest, which it also tried at 24 other places. Another learned potential climbed from 32 copies of the lowest tops. DFT tried 3 of the lowest paths, and a lower one may exist. Moves between sites and conformers are taken to be faster than the step. One calculator jumped between all these structures, which is the likely cause of any warning on its trajectory's energy.", "known_errors": ["Against 15 barriers of small molecules on Ru, Rh, Ir and NiAl, derived from measurements (three are those of functionals that match molecular beams, one of them RPBE), the mean absolute error was 0.41 eV (46% of the mean size) in rev-vdW-DF2, 0.50 (55%) in r²SCAN+rVV10, 0.35 (39%) in optB88-vdW and 0.16 (18%) in RPBE. On average rev-vdW-DF2 put the 7 from the gas 0.56 eV (77%) too low, the 5 splittings on the surface 0.29 eV (31%) too low and the 3 recombinations 0.28 eV (22%) too high. In rev-vdW-DF2, 29 differences between them of over 0.2 eV (0.87 on average) were 58% off, and 86% had the right sign. So rev-vdW-DF2 missed our pass mark (0.2 eV and 25%, with differences under 50% off and 85% right in sign). RPBE met it. Trends between faces are barely tested. No measured case had a halogen, a precursor or a large ligand, or was on Mo or a silicide.", "A random 162 steps were searched again on PET-MAD alone, about three times as hard and from another seed. In rev-vdW-DF2 its top was over 0.1 eV lower (about 14% of a typical barrier) in 24, and that much higher in 11. Only 10 of the lower ones were converged saddles that lead to the products, and those were at most 0.5 eV lower.", "As a test of the program alone, VASP made r²SCAN+rVV10 single points on the same structures for 1099 steps of smaller fragments without spin. Its barriers differed from our DFT code's by a mean 0.004 eV (0.6% of their mean size), and by at most 0.03."], "outcome": "The top is a saddle that was converged on DFT's forces, with a negative curvature along its mode. DFT relaxations from its two sides gave the structures before and after it. Those could stop at 0.05 eV/Å, so either may be a shelf and no true minimum.", "top_above_the_reactants_eV": {"rev-vdW-DF2": 0.55, "r²SCAN+rVV10": 0.51, "optB88-vdW": 0.66, "RPBE": 0.59, "range": "0.15 eV, 26% of their mean size (0.15 eV without RPBE)"}, "reaction_energy_eV": {"rev-vdW-DF2": -0.43, "r²SCAN+rVV10": -0.56, "optB88-vdW": -0.31, "RPBE": -0.31, "range": "0.25 eV, 62% of their mean size (0.25 eV without RPBE)", "signs": "agree"}, "rates": {"about": "By transition-state theory, at kT/h over the highest in free energy of the top and the two sides, with no tunnelling, diffusion or count of equivalent paths. Where two fragments meet, a constant is per site, and is to be multiplied by both coverages. The adsorbate's atoms vibrate harmonically on a rigid slab, with imaginary modes and those under 50 cm⁻¹ raised to that, which understates the entropy of what is loosely bound.", "°C": [200, 300, 400], "forward": {"rev-vdW-DF2_zero_point_change_to_the_top_eV": -0.1, "rev-vdW-DF2_prefactor_over_the_top_at_300_°C_per_s": "1.1e+13", "log10_rate_constant_per_s": {"rev-vdW-DF2": [8.1, 9.1, 9.7], "r²SCAN+rVV10": [8.5, 9.4, 10.0], "optB88-vdW": [7.0, 8.1, 8.9], "RPBE": [7.7, 8.7, 9.4], "range": [1.5, 1.3, 1.1], "range_without_RPBE": [1.5, 1.3, 1.1]}}, "backward": {"rev-vdW-DF2_zero_point_change_to_the_top_eV": 0.03, "rev-vdW-DF2_prefactor_over_the_top_at_300_°C_per_s": "1.9e+13", "log10_rate_constant_per_s": {"rev-vdW-DF2": [2.5, 4.5, 5.8], "r²SCAN+rVV10": [1.6, 3.6, 5.1], "optB88-vdW": [2.6, 4.5, 5.9], "RPBE": [3.3, 5.1, 6.4], "range": [1.7, 1.5, 1.3], "range_without_RPBE": [1.0, 0.9, 0.8]}}}, "in_rev-vdW-DF2": {"apart": {"cyclo[CH2CH2CH2CH2CH2CH2CH2CH]*": "C to 1 Pt", "cyclo[CH2CH2CH2CH2CH2CH2CHCH]*": "C to 1 Pt (×2)", "H*": "H to 3 Pt"}, "along_the_path": {"before": {"eV_against_the_top_on_the_structures_mesh": -0.48, "parting_C3–H4_Å": 1.14, "bonded": "C to 1 Pt"}, "top": {"eV_against_the_top_on_the_structures_mesh": 0.0, "parting_C3–H4_Å": 1.5, "bonded": "C to 1 Pt (×2); H to 1 Pt"}, "after": {"eV_against_the_top_on_the_structures_mesh": -0.88, "parting_C3–H4_Å": 2.82, "bonded": "C to 1 Pt (×2); H to 3 Pt"}}, "at_the_top": {"bonds_to_the_slab_Å": {"C1–Pt(s)": [2.1], "C3–Pt(s)": [2.4], "H4–Pt(s)": [1.59]}, "own_bonds_Å": {"C1–C3": 1.51, "C3–C6": 1.53, "C6–C9": 1.54, "C9–C12": 1.53, "C12–C15": 1.54, "C15–C18": 1.54, "C1–C21": 1.53, "C18–C21": 1.55}, "bader_charge_e": 0.26, "bader_charges_e": {"C1": -0.03, "C3": -0.06, "C6": 0.04, "C9": 0.05, "C12": 0.05, "C15": 0.04, "C18": 0.04, "C21": 0.04}, "work_function_eV": {"clean": 5.95, "with_it": 4.83}, "d_band_centre_of_the_bonded_atoms_when_clean_eV": -2.18, "largest_move_of_a_slab_atom_Å": 0.17, "wavenumbers_cm-1": "711i 30 50 57 104 132 161 179 246 256 321 331 359 373 460 499 530 657 729 749 792 808 833 901 912 945 962 987 1024 1034 1056 1079 1091 1112 1154 1173 1210 1220 1231 1269 1279 1293 1313 1322 1327 1337 1345 1352 1415 1417 1427 1432 1444 1453 2110 2900 2904 2917 2924 2930 2933 2939 2946 2948 2956 2963 2971 2974 2997", "structure_Å": "C1 0.00 0.00 2.20; H2 1.05 -0.23 2.43; C3 -0.26 1.47 2.42; H4 -0.47 2.73 1.63; H5 -1.28 1.62 2.79; C6 0.81 2.20 3.24; H7 1.72 2.30 2.62; H8 0.47 3.23 3.45; C9 1.19 1.50 4.55; H10 2.01 2.09 5.00; H11 1.64 0.51 4.31; C12 0.09 1.33 5.59; H13 0.56 0.90 6.49; H14 -0.29 2.32 5.89; C15 -1.11 0.44 5.22; H16 -1.65 0.22 6.15; H17 -1.84 1.00 4.61; C18 -0.78 -0.89 4.51; H19 -1.44 -1.68 4.90; H20 0.25 -1.21 4.77; C21 -0.95 -0.91 2.98; H22 -0.81 -1.95 2.64; H23 -2.00 -0.63 2.73; Pt(s) -0.04 -0.54 0.17; Pt(s) -0.37 2.19 0.13"}}, "run_times": ["a search for a fragment's poses with the learned potential PET-MAD (99 atoms): 553 s on 16 vCPUs (Intel Xeon).", "a search for a step's saddles with the learned potential PET-MAD (99 atoms): 968 s on 16 vCPUs (Intel Xeon).", "rev-vdW-DF2 search for a saddle and its ends in our DFT code, with the learned potential PET-MAD choosing the steps (99 atoms): 2,438 s on 16 vCPUs (AMD EPYC).", "rev-vdW-DF2 relaxation of a slab in our DFT code (76 atoms): 85 s on 16 vCPUs (Intel Xeon).", "rev-vdW-DF2 single point on a slab in our DFT code, with a search for lower electronic states, 3 runs (76 to 99 atoms): 122 to 1,345 s each on 16 vCPUs (Intel Xeon).", "r²SCAN+rVV10 single point on a slab in our DFT code, with a search for lower electronic states, 2 runs (76 to 99 atoms): 439 to 477 s each on 16 vCPUs (AMD EPYC).", "optB88-vdW single point on a slab in our DFT code, with a search for lower electronic states, 2 runs (76 to 99 atoms): 101 to 224 s each on 16 vCPUs (Intel Xeon).", "RPBE single point on a slab in our DFT code, with a search for lower electronic states, 2 runs (76 to 99 atoms): 104 to 178 s each on 16 vCPUs (Intel Xeon).", "searches for saddles and their ends with a learned potential, and not DFT (99 atoms): 20 s on one shared H100.", "rev-vdW-DF2 force constants of an adsorbate by finite differences in our DFT code, 4 runs (99 atoms): 1,130 to 2,306 s each on 16 vCPUs (AMD EPYC, Intel Xeon)."]}